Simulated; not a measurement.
{"material": "amorphous Hf₇₇Si₁₅Zr₈ oxynitride with 42% N", "nominal_atomic_percent": {"Hf": 29.02, "N": 26.17, "O": 36.14, "Si": 5.65, "Zr": 3.02}, "how_its_cells_were_made": "The learned potential PET-MAD-S 1.6 cooled 6 melts of about 100 atoms (starting temperature 4200 to 4500 K) at 93 to 99 K/ps, with its pressure corrected to DFT's, to 45% of their starting temperature, and then to 300 K in a few ps. VASP, in r²SCAN+rVV10 without spin, then relaxed each glass's atoms and volume at 0 K. Springs kept the hot anions from pairing. So fast a quench leaves more disorder than a real glass has, and the composition may really crystallise or unmix.", "cell": "Number 5 of 6. One cell's values scatter about the glass's.", "atoms_in_the_cell": {"Hf": 29, "N": 26, "O": 35, "Si": 5, "Zr": 3}, "structure": {"method": "A learned potential's quench, last relaxed in r²SCAN+rVV10 by our DFT code.", "cubic_cell_side_angstrom": 10.751, "positions_angstrom": {"Hf": [[7.87, 5.09, 3.61], [7.02, 7.34, 8.82], [10.59, 4.66, 1.49], [10.35, 10.23, 4.5], [7.95, 10.22, 7.57], [5.97, 0.74, 9.52], [10.51, 4.32, 5.65], [3.87, 6.46, 8.41], [10.42, 6.03, 8.51], [1.72, 3.65, 9.34], [10.06, 7.43, 3.01], [5.34, 5.74, 1.18], [9.39, 2.06, 10.21], [3.77, 0.12, 1.78], [1.31, 8.64, 7.29], [1.84, 6.91, 0.06], [1.04, 10.64, 10.53], [7.16, 9.97, 4.26], [0.3, 1.23, 7.59], [0.59, 1.95, 2.69], [7.88, 1.9, 2.35], [4.89, 8.52, 0.04], [3.41, 3.69, 6.27], [5.31, 6.64, 4.75], [5.03, 9.11, 6.86], [5.22, 2.72, 4.01], [2.48, 8.49, 3.34], [7.57, 4.17, 7.84], [2.81, 0.73, 5.42]], "N": [[7.41, 8.32, 7.09], [8.82, 6.64, 9.72], [5.68, 8.78, 4.89], [1.86, 7.05, 8.71], [4.57, 10.57, 10.62], [8.87, 5.81, 1.8], [9.13, 5.24, 7.01], [0.69, 5.09, 10.42], [6.7, 7.49, 0.42], [1.6, 8.07, 5.26], [9.76, 5.95, 4.39], [4.78, 4.49, 4.98], [10.27, 7.74, 7.35], [0.65, 1.92, 9.61], [3.94, 7.02, 6.45], [5.06, 8.15, 8.77], [1.88, 5.1, 5.53], [6.99, 1.43, 4.24], [3.51, 2.91, 10.41], [4.5, 1.93, 2.18], [3.68, 4.34, 8.29], [8.89, 8.68, 4.25], [6.07, 0.04, 7.6], [9.71, 2.78, 1.43], [3.34, 6.65, 3.81], [3.83, 6.65, 0.07]], "O": [[9.18, 0.86, 8.46], [6.22, 6.22, 2.93], [3.22, 9.97, 6.68], [9.95, 2.28, 6.1], [4.45, 1.83, 5.73], [8.66, 3.63, 9.36], [5.7, 4.51, 10.48], [2.02, 2.07, 6.83], [1.87, 0.74, 1.47], [9.91, 10.75, 0.3], [1.06, 6.37, 2.14], [7.41, 2.67, 6.61], [1.9, 3.35, 1.69], [5.84, 2.65, 8.84], [4.0, 8.79, 1.89], [6.79, 3.59, 2.61], [9.55, 0.82, 3.17], [9.22, 8.2, 1.2], [7.17, 5.98, 5.28], [7.07, 10.37, 2.27], [7.54, 1.26, 0.29], [6.21, 5.66, 8.13], [1.09, 0.89, 4.26], [1.6, 8.83, 0.41], [1.17, 10.24, 8.62], [0.4, 10.37, 6.33], [0.65, 4.24, 7.74], [8.7, 3.37, 4.41], [3.27, 10.33, 3.76], [0.43, 3.85, 3.52], [8.55, 0.23, 5.69], [0.55, 9.1, 3.03], [7.4, 9.77, 9.62], [2.86, 2.82, 4.19], [4.03, 4.46, 2.03]], "Si": [[2.58, 6.69, 5.42], [4.72, 3.63, 9.49], [3.52, 3.03, 1.32], [8.36, 6.88, 0.56], [8.27, 2.03, 5.4]], "Zr": [[8.84, 7.16, 5.96], [8.16, 9.84, 0.69], [2.44, 4.69, 3.49]]}}, "density": {"method": "The volume that VASP's r²SCAN+rVV10 gave after the learned potential's quench.", "known_error": "It was 4% from the measured density (root mean square) in 45 oxide glasses and dense films.", "g_per_cm3": 8.7}, "thermal_conductivity": {"method": "Calculated by the harmonic theory of Allen and Feldman, in r²SCAN+rVV10 without spin, by our plane-wave PAW DFT code. That relaxed the cell's atoms again at its volume, to 0.003 eV/Å, and found its force constants by perturbation theory, at 500 eV and Γ. They were interpolated to 4×4×4 wavevectors, with the long-ranged forces of the Born charges. A mode's diffusivity sums its couplings to the others by the heat flux, and we gave that sum's delta function a Gaussian's standard deviation of 1.2 meV, which is four spacings of the lower half of the modes. The modes have Bose–Einstein statistics, and the structure is frozen at every temperature. Anharmonicity, the long free paths of sound waves, any electrons' heat and a film's interfaces are left out.", "known_error": "It usually reads low, and it failed its check on films. For about 55 bulk oxide glasses at room temperature, it gave a median 0.8 of the measured value, and 0.65 to 1.1 for eight in ten. About a quarter of those were measured as diffusivities, which we multiplied by our own heat capacities. For 19 oxide and nitride films the median was 0.8 too, but that range was 0.5 to 1.6, and it predicted the changes between one laboratory's films no better than assuming none. In–Zn and In–Ga–Zn oxides read 0.45 to 0.75, and no oxide of Hf or Zr could be checked. Other temperatures are nearly unchecked, and the cold values can be much lower still, as Si₃N₄'s was at 100 K.", "at_300_k_w_per_m_k": 0.723, "along_x_y_and_z_at_300_k_w_per_m_k": [0.663, 0.758, 0.748], "by_temperature_w_per_m_k": {"100 K": 0.38, "150 K": 0.502, "200 K": 0.597, "250 K": 0.669, "300 K": 0.723, "400 K": 0.793, "500 K": 0.833, "600 K": 0.858}}, "dielectric_response": {"method": "Perturbation theory in r²SCAN+rVV10 by our DFT code, on a shifted 2×2×2 mesh, with the ions' part from the harmonic modes at Γ. One soft mode can dominate that part in a cell.", "known_error": "These weren't themselves checked against measurements. In 356 oxide cells both constants were a median 2% above those of a method in VASP, whose static constant erred by about 25% against measured oxides. That one was 1.6 to 1.8 times too high for five of nine films with much La or Zr, and only 0.4 to 0.6 of the four highest measured constants, those of Nb₂O₅, SrTa₂O₆, LaLuO₃ and a bismuth borate.", "electronic_dielectric_constant": 5.37, "static_dielectric_constant": 23.3, "mean_born_charges_e": {"Hf": 4.85, "N": -3.11, "O": -2.61, "Si": 3.41, "Zr": 4.86}}, "run_times": ["r²SCAN+rVV10 relaxation, perturbation theory with a field and Allen–Feldman sums in our DFT code (98 atoms): 819 s on 16 vCPUs (AMD EPYC)."]}